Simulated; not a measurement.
{"formula": "Ti4Zn2CN", "space_group": "P-3m1", "property": "relaxed structure and formation energy", "method": {"name": "r²SCAN", "program": "dft", "known_error": "On alloys and other crystals with few anions or none in our tests, it missed measured formation enthalpies by 0.05 eV per atom and volumes by 1.5% on average. Its competing phases and elements may have used any of our builds. Put on one zero, their energies agreed within 0.13 meV per atom in nine of ten, but about one magnetic run in fifty ended in another state."}, "notes": ["A learned potential took the relaxation's first steps, and DFT finished it. No distortion of lower symmetry was looked for, except any that an order of spins or orbitals brings, so the crystal may be unstable against one.", "The hull is built from a list of measured and predicted phases of these elements, in the same method. Most of those were relaxed by a learned potential and then loosely by DFT, which in a few left the potential's cell as it was.", "In our tests the cohesive energies of 22 transition metals missed by 0.4 eV per atom on average, and a compound carries its elements' errors in proportion.", "The states at the Fermi level are averaged over about 0.1 eV.", "A label such as Ti1 counts that element's sites, in the structure's order.", "Our list of phases has no other structure of this formula, so none was compared."], "values": {"formation_energy_eV_per_atom": -0.876, "energy_above_hull_meV_per_atom": 64, "cohesive_energy_eV_per_atom": 5.14, "band_gap_eV": 0.0, "states_at_fermi_level_per_eV_per_atom": 0.51, "unenhanced_sommerfeld_coefficient_mJ_per_K2_per_mol_of_atoms": 1.21, "density_g_per_cm3": 5.41, "volume_Å3_per_atom": 13.35, "magnetic_order": "none", "dimensions_of_bonding": 3, "is_polar": false, "nearest_neighbours_Å": {"Ti–N": 2.08, "Ti–C": 2.09, "Ti–Zn": 2.82}, "neighbours": {"Ti1": "3 C at 2.09 Å, 3 Zn at 2.85 Å and 9 Ti (3 at 2.90 and 6 at 3.02 Å)", "Ti2": "3 N at 2.08 Å, 3 Zn at 2.82 Å and 9 Ti (3 at 2.84 and 6 at 3.02 Å)", "Zn": "6 Ti (3 at 2.82 and 3 at 2.85 Å) and 6 Zn at 3.02 Å [anticuboctahedron]", "C": "6 Ti at 2.09 Å [CTi₆ octahedron]", "N": "6 Ti at 2.08 Å [NTi₆ octahedron, angles 86 to 94°]"}, "lowest_mixture_of_other_formulas": [{"formula": "Ti4C2N", "space_group": "P2/c", "share_of_atoms": 0.35, "formation_energy_eV_per_atom": -1.257, "structure_is_from": "our own calculations"}, {"formula": "Ti3Zn3N", "space_group": "Fd-3m", "share_of_atoms": 0.35, "formation_energy_eV_per_atom": -0.807, "structure_is_from": "the Materials Project"}, {"formula": "Ti3Zn3C", "space_group": "Fd-3m", "share_of_atoms": 0.175, "formation_energy_eV_per_atom": -0.521, "structure_is_from": "the Materials Project"}, {"formula": "Ti3ZnN", "space_group": "Cmcm", "share_of_atoms": 0.125, "formation_energy_eV_per_atom": -1.005, "structure_is_from": "the Materials Project"}], "energy_above_that_mixture_meV_per_atom": 64}, "structure": {"cell": {"a": 3.024, "c": 13.489}, "sites": [["Ti", "2d", "1/3", "2/3", 0.0857], ["Ti", "2d", "1/3", "2/3", 0.4168], ["Zn", "2d", "1/3", "2/3", 0.7473], ["C", "1a", 0, 0, 0], ["N", "1b", 0, 0, 0.5]], "relaxed_in": "r²SCAN", "before_relaxation": {"source": "a calculated one from the Open Quantum Materials Database", "space_group": "P-3m1", "cell": {"a": 3.035, "c": 13.523}, "sites": [["Ti", "2d", "1/3", "2/3", 0.0857], ["Ti", "2d", "1/3", "2/3", 0.4165], ["Zn", "2d", "1/3", "2/3", 0.748], ["C", "1a", 0, 0, 0], ["N", "1b", 0, 0, 0.5]]}}, "notes_on_the_results": {"notes": ["Through its 3 C, Ti1 shares edges with 3 Ti, and corners with 9 Ti (Ti–C–Ti 92 to 180°). Through its 3 N, Ti2 shares edges with 3 Ti, and corners with 9 Ti (Ti–N–Ti 94 to 180°). That count leaves out Zn.", "The formation energy is relative to ω-Ti (lower in r²SCAN than its usual form), hcp Zn, graphite and N₂ molecules.", "No lower state came from starting with parallel or opposed spins."]}, "run_times": {"relaxation_and_ground_state": ["The learned potential PET-MAD, first guess at the structure, which DFT may not use (8 atoms): 11 s on 4 vCPUs (Intel Xeon).", "r²SCAN single point, 10 runs (8 atoms): from 7 s (288 k-points, light settings) to 15 s (288 k-points, spin-polarised, light settings) on 4 vCPUs (AMD EPYC), summing to 1.9 min.", "r²SCAN single point (16 atoms, 144 k-points, spin-polarised, light settings): 11 s on 16 vCPUs (AMD EPYC).", "r²SCAN relaxation (8 atoms, 432 k-points, 6 steps): 8 s on 16 vCPUs (AMD EPYC).", "r²SCAN single point with band energies (8 atoms, 441 k-points, bands at 259 k-points): 8 s on 16 vCPUs (AMD EPYC).", "Together these used 16 vCPU-minutes."]}}